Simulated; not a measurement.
{"formula": "Ca6Ag3N", "space_group": "P2_1/c", "property": "relaxed structure and formation energy", "method": {"name": "r²SCAN", "program": "dft", "known_error": "On alloys and other crystals with few anions or none in our tests, it missed measured formation enthalpies by 0.05 eV per atom and volumes by 1.5% on average. Its competing phases and elements may have used any of our builds. Put on one zero, their energies agreed within 0.13 meV per atom in nine of ten, but about one magnetic run in fifty ended in another state."}, "notes": ["A learned potential took the relaxation's first steps, and DFT finished it. No distortion of lower symmetry was looked for, except any that an order of spins or orbitals brings, so the crystal may be unstable against one.", "The hull is built from a list of measured and predicted phases of these elements, in the same method. Most of those were relaxed by a learned potential and then loosely by DFT, which in a few left the potential's cell as it was.", "In our tests the cohesive energies of 22 transition metals missed by 0.4 eV per atom on average, and a compound carries its elements' errors in proportion.", "The states at the Fermi level are averaged over about 0.1 eV.", "A label such as Ca1 counts that element's sites, in the structure's order.", "The formation energy is relative to fcc Ca, fcc Ag and N₂ molecules.", "Our list of phases has no other structure of this formula, so none was compared."], "structure": {"cell": {"a": 6.942, "b": 7.729, "c": 11.767, "beta": 121.44}, "sites": [["Ca", "4e", 0.1567, 0.1597, 0.4505], ["Ca", "4e", 0.2958, 0.7174, 0.4414], ["Ca", "4e", 0.4008, 0.0358, 0.2723], ["Ag", "2a", 0, 0, 0], ["Ag", "4e", 0.1971, 0.0972, 0.7461], ["N", "2d", 0.5, 0, 0.5]], "relaxed_in": "r²SCAN", "before_relaxation": {"source": "a calculated one from the Alexandria database", "space_group": "P2_1/c", "cell": {"a": 6.959, "b": 7.84, "c": 11.789, "beta": 121.16}, "sites": [["Ca", "4e", 0.1549, 0.1577, 0.4512], ["Ca", "4e", 0.2983, 0.7185, 0.4416], ["Ca", "4e", 0.4028, 0.0365, 0.2725], ["Ag", "2a", 0, 0, 0], ["Ag", "4e", 0.1951, 0.0987, 0.7475], ["N", "2d", 0.5, 0, 0.5]]}}, "values": {"formation_energy_eV_per_atom": -0.396, "energy_above_hull_meV_per_atom": 68, "cohesive_energy_eV_per_atom": 2.99, "band_gap_eV": 0.0, "states_at_fermi_level_per_eV_per_atom": 0.46, "unenhanced_sommerfeld_coefficient_mJ_per_K2_per_mol_of_atoms": 1.08, "density_g_per_cm3": 3.56, "volume_Å3_per_atom": 26.94, "magnetic_order": "none", "dimensions_of_bonding": 3, "is_polar": false, "nearest_neighbours_Å": {"Ca–N": 2.41, "Ca–Ag": 2.96}, "neighbours": {"Ca1": "1 N at 2.47 Å and 4 Ag at 3.02 to 3.38 Å", "Ca2": "1 N at 2.50 Å, 4 Ag at 3.00 to 3.64 Å and 4 Ca (1 at 3.45, 2 at 3.47 and 1 at 3.57 Å)", "Ca3": "1 N at 2.41 Å and 3 Ag (1 at 2.96, 1 at 3.09 and 1 at 3.11 Å)", "Ag1": "6 Ca (2 at 2.96, 2 at 3.00 and 2 at 3.02 Å) [octahedron, angles 84 to 96°]", "Ag2": "8 Ca at 3.07 to 3.64 Å", "N": "6 Ca (2 at 2.41, 2 at 2.47 and 2 at 2.50 Å) [NCa₆ octahedron]"}, "shortest_distances_of_other_pairs_Å": {"Ag–Ag": 3.95}, "lowest_mixture_of_other_formulas": [{"formula": "Ca5Ag3", "space_group": "I4/mcm", "share_of_atoms": 0.4, "formation_energy_eV_per_atom": -0.257, "structure_is_from": "the Materials Project"}, {"formula": "CaAg", "space_group": "Cmcm", "share_of_atoms": 0.3, "formation_energy_eV_per_atom": -0.306, "structure_is_from": "the Materials Project"}, {"formula": "Ca2N", "space_group": "R-3m", "share_of_atoms": 0.3, "formation_energy_eV_per_atom": -0.897, "structure_is_from": "the Materials Project"}], "energy_above_that_mixture_meV_per_atom": 68}, "notes_on_the_results": {"notes": ["No lower state came from starting with parallel spins. The relaxation ended with a net 0.34 μB in its cell of 20 atoms, which counts as only a trace, so the final run had no spin."]}, "run_times": {"relaxation_and_ground_state": ["The learned potential PET-MAD, first guess at the structure, which DFT may not use (20 atoms): 12 s on 4 vCPUs (Intel Xeon).", "r²SCAN single point, 5 runs (20 atoms): from 11 s (24 k-points, spin-polarised) to 40 s (60 k-points, spin-polarised, light settings) on 16 vCPUs, summing to 1.9 min.", "r²SCAN relaxation (20 atoms, 72 k-points, spin-polarised, 4 steps): 86 s on 16 vCPUs (Intel Xeon).", "r²SCAN single point with band energies (20 atoms, 90 k-points, bands at 160 k-points): 39 s on 16 vCPUs (Intel Xeon).", "Together these used 65 vCPU-minutes."]}}